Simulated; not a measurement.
{"formula": "Ca2Co3Ir2B4", "space_group": "Fmmm", "property": "electric field gradients and quadrupole couplings", "method": {"name": "r²SCAN", "program": "dft", "known_error": "These runs use's own PAW data, which differ from the ground state's."}, "notes": ["The gradients are for atoms at rest. Vzz is the tensor's principal value of largest size. A coupling is the size of eQVzz/h, for the isotope's tabulated quadrupole moment Q (Stone, IAEA, INDC(NDS)-0833, 2021). A site's number counts its element's sites in the structure's order.", "Spin–orbit coupling is left out, which can move the gradients at and beside Ir. In our tests it moved some heavy elements' by next to nothing, and Bi's in Bi₂Se₃ by over half.", "At Ca, Co1, Co2 and B, a coarser mesh of k-points may change the gradient by up to a quarter, or by 0.04 × 10²¹ V/m² where it is small.", "The remaining notes are on the crystal's structure and ground state.", "r²SCAN puts the magnetic metals Cr, Fe and Co too low in energy beside many of their compounds, so one that has been made can seem unstable, most of all where that element is among its competing phases."], "structure": {"cell": {"a": 5.324, "b": 9.308, "c": 10.786}, "sites": [["Ca", "8i", 0, 0, 0.3568], ["Co", "4a", 0, 0, 0], ["Co", "8f", 0.25, 0.25, 0.25], ["Ir", "8e", 0.25, 0.25, 0], ["B", "16m", 0, 0.1554, 0.1362]], "relaxed_in": "r²SCAN", "starting_structure": "a calculated one from the Open Quantum Materials Database"}, "values": {"sites": {"Ca": {"Vzz_1e21_V_per_m2": -3.26, "asymmetry": 0.62, "isotope": "43Ca", "quadrupole_coupling_size_MHz": 3.22, "highest_NQR_line_MHz": 0.661}, "Co1": {"Vzz_1e21_V_per_m2": -2.97, "asymmetry": 0.59, "isotope": "59Co", "quadrupole_coupling_size_MHz": 30.1, "highest_NQR_line_MHz": 6.22}, "Co2": {"Vzz_1e21_V_per_m2": -2.74, "asymmetry": 0.72, "isotope": "59Co", "quadrupole_coupling_size_MHz": 27.8, "highest_NQR_line_MHz": 5.63}, "Ir": {"Vzz_1e21_V_per_m2": 23.4, "asymmetry": 0.17, "Vzz_axis": "at 81° to its shortest bond (to B)", "isotope": "191Ir", "quadrupole_coupling_size_MHz": 462, "highest_NQR_line_MHz": 232}, "B": {"Vzz_1e21_V_per_m2": 0.68, "asymmetry": 0.47, "isotope": "11B", "quadrupole_coupling_size_MHz": 0.67, "highest_NQR_line_MHz": 0.347}}}, "ground_state": {"method": "r²SCAN", "program": "dft", "energy_above_hull_meV_per_atom": 90, "magnetic_order": "none", "kind_of_order_is_decided_in_this_method": false}, "notes_on_the_results": {"notes": ["By Löwdin's projections in the DFT code, Ir's d orbitals hold 7.89 electrons, and dxy + dx²−y² − (dxz + dyz)/2 − dz² is −0.36, with z along the axis of Vzz. These counts move charge from anions to cations, so they compare only between sites with like neighbours, and to about 0.03 electron. A positive imbalance makes Vzz more positive, but uneven p orbitals, which aren't counted, often outweigh it.", "The gradient at Ir is less sure than the known error says."]}, "run_times": {"this_property": ["r²SCAN single point with electric field gradients (11 atoms, 1,372 k-points): 48 s on 4 vCPUs (Intel Xeon).", "r²SCAN single point with electric field gradients on a coarser k-mesh as a check (11 atoms, 675 k-points): 18 s on 4 vCPUs (Intel Xeon).", "r²SCAN single point (11 atoms, 675 k-points): 35 s on 4 vCPUs (AMD EPYC).", "Together these used 6.7 vCPU-minutes."]}}